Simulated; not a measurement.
{"material": "amorphous Si₄₆N₃₄C₂₀ at 2.993 g/cm³", "nominal_atomic_percent": {"C": 20.0, "N": 34.0, "Si": 46.0}, "how_its_cells_were_made": "Learned potentials (NEPs) cooled 6 melts of about 100 atoms (starting temperature 4200 to 4600 K) at 9.2 to 40 K/ps, at the stated density. Of several coolings of each, the amorphous one of lowest energy was annealed by the learned potential PET-MAD. The amorphous ones were 1 from NEP89 and 4 from the NEP fitted to PBEsol. VASP, in r²SCAN+rVV10 without spin, then relaxed each glass's atoms at 0 K. Springs hindered gas molecules from forming while it was hot. The density is an input. So fast a quench leaves far more dangling bonds than a real film has, and the composition may really crystallise or unmix.", "remarks": ["Some of these results are doubtful; see the notes after them."], "cell": "Number 2 of 5. One cell's values scatter about the glass's.", "atoms_in_the_cell": {"C": 20, "N": 34, "Si": 46}, "structure": {"method": "A learned potential's quench, last relaxed in r²SCAN+rVV10 by our DFT code.", "cubic_cell_side_angstrom": 10.367, "positions_angstrom": {"C": [[8.12, 1.07, 1.84], [9.78, 7.13, 5.65], [4.09, 1.78, 6.17], [5.34, 4.51, 7.38], [6.98, 1.28, 4.82], [7.64, 3.68, 2.95], [7.27, 5.64, 4.98], [3.02, 10.21, 0.64], [8.75, 3.55, 10.32], [0.07, 5.33, 7.95], [8.26, 3.49, 7.03], [1.24, 4.84, 0.89], [2.02, 6.05, 3.79], [9.37, 1.13, 9.09], [4.59, 6.56, 5.23], [6.6, 1.74, 8.05], [7.05, 9.18, 8.71], [1.65, 0.63, 5.4], [4.0, 2.39, 9.18], [9.63, 6.64, 2.89]], "N": [[10.29, 9.38, 1.14], [2.1, 0.44, 2.9], [9.6, 6.51, 0.1], [0.53, 2.45, 6.81], [9.8, 1.62, 4.22], [1.04, 8.62, 4.29], [5.14, 3.69, 4.61], [4.33, 10.16, 8.25], [4.51, 5.22, 0.05], [8.02, 8.42, 0.98], [3.53, 8.44, 3.11], [7.11, 5.72, 1.03], [5.17, 7.87, 0.76], [3.18, 2.72, 1.34], [4.96, 7.3, 7.85], [2.39, 7.15, 1.05], [8.79, 0.25, 6.5], [0.56, 1.72, 1.32], [1.06, 3.12, 9.44], [3.49, 9.21, 5.8], [7.7, 6.48, 7.67], [9.73, 8.45, 8.53], [8.63, 9.35, 3.75], [1.98, 0.6, 8.2], [2.86, 5.68, 8.76], [2.17, 7.08, 6.65], [10.26, 4.49, 5.06], [2.02, 2.96, 4.14], [6.83, 8.56, 5.91], [5.96, 0.17, 0.25], [6.04, 2.97, 0.8], [5.02, 1.23, 2.83], [2.56, 4.39, 6.17], [5.0, 5.7, 2.75]], "Si": [[4.46, 3.31, 0.23], [9.41, 6.91, 7.48], [8.72, 9.7, 2.04], [0.74, 1.78, 8.46], [7.64, 9.87, 5.14], [9.77, 8.14, 4.11], [2.36, 2.4, 5.82], [7.43, 3.98, 1.18], [3.81, 6.72, 3.62], [6.27, 1.36, 1.48], [3.55, 8.48, 1.37], [6.35, 7.33, 4.61], [10.29, 1.02, 5.8], [5.48, 6.2, 1.21], [10.28, 4.74, 9.83], [2.5, 9.52, 4.3], [1.12, 1.57, 3.81], [4.58, 5.73, 8.56], [8.49, 6.67, 1.42], [3.84, 7.65, 6.47], [2.67, 5.74, 0.08], [4.97, 2.66, 7.69], [5.88, 0.24, 8.81], [1.85, 5.58, 7.44], [7.12, 5.04, 6.77], [4.39, 4.78, 5.78], [6.49, 8.88, 0.16], [8.77, 9.92, 8.27], [3.25, 0.2, 6.87], [3.31, 0.69, 9.33], [1.6, 3.05, 0.7], [3.51, 1.14, 1.98], [6.61, 7.87, 7.52], [8.22, 2.06, 3.49], [1.26, 7.19, 5.22], [7.56, 1.82, 6.48], [9.33, 1.82, 0.52], [8.13, 2.63, 8.75], [1.57, 4.52, 4.6], [5.21, 1.94, 4.54], [1.28, 0.09, 1.32], [9.96, 3.97, 6.69], [1.11, 6.24, 2.17], [9.69, 8.18, 10.24], [6.29, 4.65, 3.73], [9.1, 5.73, 4.53]]}}, "density": {"method": "It's an input.", "g_per_cm3": 2.99}, "pressure": {"method": "The static pressure at that density, in r²SCAN+rVV10 by our DFT code.", "known_error": "It was within 1.5 GPa of VASP's in 19 films. It depends on the quench, and isn't a prediction of a deposited film's stress.", "gpa": -5.4}, "thermal_conductivity": {"method": "Calculated by the harmonic theory of Allen and Feldman, in r²SCAN+rVV10 without spin, by our plane-wave PAW DFT code. That relaxed the cell's atoms again at its volume, to 0.003 eV/Å, and found its force constants by perturbation theory, at 500 eV and the k-point (¼, ¼, ¼). They were interpolated to 4×4×4 wavevectors, with the long-ranged forces of the Born charges. A mode's diffusivity sums its couplings to the others by the heat flux, and we gave that sum's delta function a Gaussian's standard deviation of 1.8 meV, which is four spacings of the lower half of the modes. The modes have Bose–Einstein statistics, and the structure is frozen at every temperature. Anharmonicity, the long free paths of sound waves, any electrons' heat and a film's interfaces are left out.", "known_error": "It failed its check, and can read far too low. For 17 films of silicon nitride, silicon and carbon at room temperature, it gave a median 0.7 of the measured value, and 0.4 to 1.0 for eight in ten. It told them apart no better than one constant does. Hydrogenated silicon came out at a third of the measured value, and a bulk diamond-like carbon at under a tenth. Three carbon films read 0.8 to 1.5 at room temperature, and 0.4 to 0.9 at 100 K.", "cautions": ["Some of these results are doubtful; see the notes after them."], "at_300_k_w_per_m_k": 1.47, "along_x_y_and_z_at_300_k_w_per_m_k": [1.54, 1.46, 1.41], "by_temperature_w_per_m_k": {"100 K": 0.53, "150 K": 0.87, "200 K": 1.13, "250 K": 1.33, "300 K": 1.47, "400 K": 1.66, "500 K": 1.76, "600 K": 1.83}, "notes_on_the_results": {"cautions": ["In this cell, halving or doubling the Gaussian changes the value at 300 K by 11%.", "In this cell, halving or doubling the Gaussian changes the value at 100 K by 26%."]}}, "dielectric_response": {"method": "Perturbation theory in r²SCAN+rVV10 by our DFT code, on a shifted 2×2×2 mesh, with the ions' part from the harmonic modes at Γ. One soft mode can dominate that part in a cell.", "known_error": "These weren't checked against measurements, and defect levels in a quenched cell's gap can inflate them. In 16 cells the electronic constant was a median 7% above that of a method in VASP, and the static one 11%.", "electronic_dielectric_constant": 5.58, "static_dielectric_constant": 11.0, "mean_born_charges_e": {"C": -2.46, "N": -2.72, "Si": 3.08}}, "notes_on_the_results": {"remarks": ["1 of the 6 melts ended with crystallites or stacked layers, and is left out."]}, "run_times": ["r²SCAN+rVV10 relaxation, perturbation theory with a field and Allen–Feldman sums in our DFT code (100 atoms): 520 s on 16 vCPUs (AMD EPYC)."]}